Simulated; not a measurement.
{"formula": "Ba4PdSI2", "space_group": "P2/m", "property": "relaxed structure and formation energy", "method": {"name": "r²SCAN+rVV10", "program": "dft", "known_error": "On compounds with a large volume per atom in our tests, it missed measured formation enthalpies by 0.06 eV per atom and volumes by 1.7% on average. Its competing phases and elements may have used any of our builds. Put on one zero, their energies agreed within 0.13 meV per atom in nine of ten, but about one magnetic run in fifty ended in another state."}, "notes": ["A learned potential took the relaxation's first steps, and DFT finished it. No distortion of lower symmetry was looked for, except any that an order of spins or orbitals brings, so the crystal may be unstable against one.", "The values with spin–orbit coupling rest on a further run, with no atom moved and the spins started along c. All the others leave it out.", "The hull is built from a list of measured and predicted phases of these elements, in the same method. Most of those were relaxed by a learned potential and then loosely by DFT, which in a few left the potential's cell as it was.", "In our tests the cohesive energies of 22 transition metals missed by 0.4 eV per atom on average, and a compound carries its elements' errors in proportion.", "The states at the Fermi level are averaged over about 0.1 eV.", "A label such as Ba1 counts that element's sites, in the structure's order.", "Our list of phases has no other structure of this formula, so none was compared."], "caution": "Some of these results are doubtful; see the notes after them.", "values": {"formation_energy_eV_per_atom": -1.555, "energy_above_hull_meV_per_atom": 29, "cohesive_energy_eV_per_atom": 3.97, "band_gap_eV": 0.0, "states_at_fermi_level_per_eV_per_atom": 0.51, "unenhanced_sommerfeld_coefficient_mJ_per_K2_per_mol_of_atoms": 1.21, "density_g_per_cm3": 5.06, "volume_Å3_per_atom": 38.61, "magnetic_order": "ferromagnetic", "kind_of_order_is_decided_in_this_method": false, "net_moment_μB_per_formula_unit": 1.5, "formation_energy_with_spin_orbit_eV_per_atom": -1.547, "band_gap_with_spin_orbit_eV": 0.0, "states_at_fermi_level_with_spin_orbit_per_eV_per_atom": 0.52, "dimensions_of_bonding": 3, "is_polar": false, "nearest_neighbours_Å": {"Ba–Pd": 3.11, "Ba–S": 3.15, "Ba–I": 3.62}, "neighbours": {"Ba1": "2 S at 3.15 Å, 1 Pd at 3.23 Å and 3 I at 3.62 Å", "Ba2": "2 Pd at 3.11 Å, 1 S at 3.23 Å and 3 I (1 at 3.64 and 2 at 3.66 Å)", "Pd": "6 Ba (4 at 3.11 and 2 at 3.23 Å) [octahedron, angles 85 to 95°]", "S": "6 Ba (4 at 3.15 and 2 at 3.23 Å)", "I1": "6 Ba (4 at 3.62 and 2 at 3.64 Å)", "I2": "6 Ba (2 at 3.62 and 4 at 3.66 Å)"}, "lowest_mixture_of_other_formulas": [{"formula": "Ba2PdI", "space_group": "R-3m", "share_of_atoms": 0.5, "formation_energy_eV_per_atom": -1.119, "structure_is_from": "OQMD"}, {"formula": "Ba2SI", "space_group": "R-3m", "share_of_atoms": 0.5, "formation_energy_eV_per_atom": -2.049, "structure_is_from": "Alexandria"}], "energy_above_that_mixture_meV_per_atom": 29}, "structure": {"cell": {"a": 8.189, "b": 4.547, "c": 8.71, "beta": 107.76}, "sites": [["Ba", "2m", 0.2675, 0, 0.7929], ["Ba", "2n", 0.2272, 0.5, 0.2], ["Pd", "1a", 0, 0, 0], ["S", "1e", 0.5, 0.5, 0], ["I", "1f", 0, 0.5, 0.5], ["I", "1g", 0.5, 0, 0.5]], "relaxed_in": "r²SCAN+rVV10", "before_relaxation": {"source": "a calculated one from the Alexandria database", "space_group": "P2/m", "cell": {"a": 8.236, "b": 4.628, "c": 8.846, "beta": 106.31}, "sites": [["Ba", "2m", 0.2624, 0, 0.8003], ["Ba", "2n", 0.2355, 0.5, 0.2044], ["Pd", "1a", 0, 0, 0], ["S", "1e", 0.5, 0.5, 0], ["I", "1f", 0, 0.5, 0.5], ["I", "1g", 0.5, 0, 0.5]]}}, "notes_on_the_results": {"notes": ["Through its 2 S and 3 I, Ba1 shares edges with 8 Ba, and corners with 9 Ba (Ba–S/I–Ba 80 to 180°). Through its 1 S and 3 I, Ba2 shares edges with 5 Ba, and corners with 10 Ba (Ba–S/I–Ba 77 to 180°). That count leaves out Pd.", "The formation energy is relative to bcc Ba, fcc Pd (ferromagnetic in r²SCAN+rVV10, unlike the real metal; the moments lower that metal by about 10 meV per Pd atom), orthorhombic S₈ and solid I₂.", "The magnetic order is undecided, since the lowest states are too close to rank with confidence. DFT often gives a metal weak moments that the real one lacks, so this one's may not be real."]}, "run_times": {"relaxation_and_ground_state": ["The learned potential PET-MAD, first guess at the structure, which DFT may not use (8 atoms): 15 s on 4 vCPUs (AMD EPYC).", "r²SCAN+rVV10 single point, 2 runs (8 atoms): 16 s (32 k-points, spin-polarised) and 17 s (120 k-points, light settings) on 4 vCPUs (Intel Xeon).", "r²SCAN+rVV10 single point, 9 runs (spin-polarised, light settings): from 8 s (8 atoms, 120 k-points) to 87 s (16 atoms, 60 k-points) on 16 vCPUs, summing to 3.8 min.", "r²SCAN+rVV10 relaxation, 4 runs (8 atoms): from 28 s (120 k-points, 8 steps) to 53 s (288 k-points, spin-polarised, 4 steps) on 16 vCPUs, summing to 2.5 min.", "r²SCAN+rVV10 single point with band energies (8 atoms, 288 k-points, bands at 227 k-points, spin-polarised): 53 s on 16 vCPUs (Intel Xeon).", "r²SCAN+rVV10 single point with density of states (8 atoms, 72 k-points, 576-point k-mesh for the density of states, spin-polarised): 14 s on 16 vCPUs (AMD EPYC).", "r²SCAN+rVV10+SOC single point with density of states (8 atoms, 72 k-points, 576-point k-mesh for the density of states): 45 s on 16 vCPUs (AMD EPYC).", "Together these used 2.2 vCPU-hours."]}}